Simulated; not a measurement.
{"formula": "Y5Pt2In", "space_group": "I4/mcm", "property": "Bader charges", "method": {"name": "r²SCAN, with Bader's analysis of the density", "program": "our DFT code", "known_error": "In our tests on over 100 crystals, our DFT code's and VASP's mean charges of an element differed by 0.01 e in the median, and by about 0.3 e at most, in perchlorates, where our DFT code's match a calculation with all the electrons."}, "notes": ["Sites are numbered by element in the order of the structure's list, and are given only where an element's atoms differ by 0.05 e or more.", "A Bader charge is not an oxidation state: in a salt it's usually smaller, and in an alloy it also counts how the atoms share the space.", "Our own script averages the atoms' charges, and gives any maximum of the density on a bond between two like atoms of a non-metal or metalloid to those atoms.", "Electrons between the atoms, as in an electride, count as an atom's unless the density has a maximum there.", "The values leave out spin–orbit coupling."], "caution": "The crystal's structure or ground state is in some doubt; see the notes after the results.", "structure": {"cell": {"a": 7.854, "c": 13.515}, "sites": [["Y", "4c", 0, 0, 0], ["Y", "16l", 0.1597, 0.6597, 0.1367], ["Pt", "8h", 0.3637, 0.8637, 0], ["In", "4a", 0, 0, 0.25]], "relaxed_in": "r²SCAN", "starting_structure": "a calculated one from the Alexandria database"}, "values": {"mean_charges_e": {"Y": 1.47, "Pt": -2.45, "In": -2.4}, "charges_of_unlike_sites_e": {"Y1": 1.52, "Y2": 1.46}, "mean_basin_volumes_Å3": {"Y": 18.8, "Pt": 34.0, "In": 45.3}, "electrons_outside_the_atoms_per_formula_unit": 0.08}, "ground_state": {"method": "r²SCAN", "program": "our DFT code", "energy_above_hull_meV_per_atom": 4, "magnetic_order": "ferromagnetic"}, "notes_on_the_results": {"notes": ["The density has maxima away from the nuclei, whose 0.08 electrons per formula unit belong to no atom.", "The remaining notes are on the crystal's structure and ground state.", "DFT often gives a metal weak moments that the real one lacks, so this one's may not be real."]}, "run_times": {"this_property": ["Our DFT code, r²SCAN single point with Bader charges (16 atoms, 245 k-points, spin-polarised): 42 s on 16 vCPUs (AMD EPYC)."]}}